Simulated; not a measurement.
{"title": "Diffusion of Pt through NiAl, by Al vacancies", "series": ["Guests in NiAl, on the Al site", "Pt in intermetallic compounds, on a host atom's site"], "method": "Plane-wave PAW DFT in our DFT code, in a neutral periodic cell of the ideal crystal, of fixed size, at 0 K, with no zero-point energy or spin–orbit coupling. The learned potential PET-OMat-S 1.0 proposed starting structures, and gives none of the values. r²SCAN relaxed them with quicker settings: a 2×2×2 k-mesh, a smearing of 0.2 eV, coarser grids, larger cores for a host's late metals, and plane waves that fade out around 390 eV. r²SCAN's energies are single points at those structures, on a 6×6×6 mesh (interpolated from a coarser one) with that cutoff at 570 eV and a search for lower electronic and magnetic states, and are extrapolated from a smearing of 0.1 eV to none. PBEsol, RPBE and optB86b-vdW gave single points on the coarse mesh, with spin only where r²SCAN has moments and with those structures stretched to each one's own lattice, and take r²SCAN's correction for the mesh.", "search": "The potential found 14 forms and tried 79 paths between them. r²SCAN then made 20 relaxations, screened the saddles that could matter by single points, and made 7 climbing-image elastic bands, from bent starts. No saddle's vibrations were calculated. The search allows one vacancy, within 5.2 Å of the guest, and at most one host atom on a wrong site, so it leaves out clusters of vacancies. This is diffusion through the perfect lattice, while in a real film grain boundaries are often much faster.", "definitions": "The migration barrier is the highest saddle of the lowest path found on which the guest can travel without end, over the defect's lowest form. The pair has to travel as a whole, so the vacancy must also get round the guest, or leave it and come back. A binding energy is positive where the two attract. The activation energies are the highest saddle over the lone guest on its site, with and without the cost of making the vacancy, and hold at low temperature while few guests are paired. But where a vacancy costs less than the binding energy, most guests on these sites are paired in equilibrium, so the one with equilibrium vacancies counts from the pair, and equals the migration barrier. Clusters aren't allowed for. A guest that prefers another sort of site has to pay that difference too. A removed host atom goes to a reservoir at either of two limits. Each is where the host meets that pure element (face-centred cubic Ni; face-centred cubic Al) or, if that comes first, where the other element's vacancies cost nothing. Each method has its own limits, which are named as in r²SCAN. These are outer bounds, which ignore antisites, the host's other compounds and any that the guest would form. A relaxation volume is by how much the defect would swell a free crystal, and directions are on the conventional cell's three axes.", "known_errors": "Against measurements, the main method's activation energies with equilibrium vacancies, taken at a pure element's chemical potential or midway between the two and not at these records' narrower limits, were 51% off on average (2.25 eV, and at worst 101% too high, for Mo in MoSi₂) for 10 cases in TiC, ZrC, NbC, NiAl, MoSi₂, TiSi₂, CoSi₂ and TiN, and 9 were too high. That misses our mark for the values. The other functionals erred alike. The cell's size and the search's limits explain a part. The rest, which wasn't tested, is probably that real samples are off stoichiometry, and diffuse by clusters of defects or along boundaries. So diffusion in a real film may be many decades faster. The barrier wasn't checked apart from the other terms. In tests, a final mesh 1.6 times as dense moved 9 barriers by 0.01 eV on average (0.4% of their size, and 0.03 eV at most), and 21 vacancies' formation energies by 0.03 eV on average (1.4% of their size, and 0.13 eV at most). Cells of twice the size moved 14 barriers by 0.09 eV on average (3.0% of their size, and 0.39 eV at most), and 12 vacancies' formation energies by 0.07 eV on average (2.3% of their size, and 0.29 eV at most). VASP in our DFT code's place moved 7 barriers by 0.01 eV on average (0.3% of their size, and 0.02 eV at most), and 4 vacancies' formation energies by 0.01 eV on average (0.3% of their size, and 0.02 eV at most). The search can miss a lower path or form. Of 53 routes that a test searched again, twice as hard and with other potentials, 4 ended with a saddle or a resting form over 0.1 eV lower, and 2 with one that much higher, by up to 23% of the barrier. Binding energies are less sure in proportion. The denser mesh moved 7 of them by 0.03 eV on average (9% of their size, and 0.06 eV at most), and the larger cells moved 10 by 0.04 eV (10%, and 0.14 eV at most).", "doubts": ["Some of these results are doubtful; see the notes after them."], "host": {"name": "NiAl", "structure": "CsCl type", "space_group": "Pm-3m (221)", "r²SCAN lattice constants, Å": [2.864, 2.864, 2.864], "r²SCAN bulk modulus, GPa": 176, "supercell": "108 sites, at least 12.15 Å from their images", "formation energy, eV per atom": {"r²SCAN": -0.67, "PBEsol": -0.67, "RPBE": -0.64, "optB86b-vdW": -0.66}, "r²SCAN mean Bader charges, e": {"Ni": -1.94, "Al": 1.94}, "r²SCAN chemical potentials, in eV from the pure elements'": {"Ni-rich": {"Ni": 0.0, "Al": -1.34}, "Al-rich (where Ni vacancies cost nothing)": {"Ni": -1.06, "Al": -0.29}}}, "values": {"migration barrier, eV": {"r²SCAN": 2.38, "PBEsol": 2.3, "RPBE": 2.03, "optB86b-vdW": 2.12}, "vacancy's formation energy, eV": {"against pure Al": {"r²SCAN": 2.3, "PBEsol": 2.22, "RPBE": 2.08, "optB86b-vdW": 2.13}, "Ni-rich": {"r²SCAN": 0.96, "PBEsol": 0.88, "RPBE": 0.81, "optB86b-vdW": 0.82}, "Al-rich (where Ni vacancies cost nothing)": {"r²SCAN": 2.01, "PBEsol": 2.0, "RPBE": 1.85, "optB86b-vdW": 1.88}}, "activation energy with equilibrium vacancies, eV": {"Ni-rich": {"r²SCAN": 2.98, "PBEsol": 2.84, "RPBE": 2.49, "optB86b-vdW": 2.59}, "Al-rich (where Ni vacancies cost nothing)": {"r²SCAN": 4.04, "PBEsol": 3.95, "RPBE": 3.53, "optB86b-vdW": 3.66}}, "the lone vacancy": "It rebuilds itself, which gains 0.47 eV in r²SCAN with the quicker settings. Empty or shared site: Ni. An atom of Ni stands on a site of Al.", "binding energy of the lowest pair, eV": {"r²SCAN": 0.35, "PBEsol": 0.34, "RPBE": 0.36, "optB86b-vdW": 0.34}, "activation energy at a fixed concentration of vacancies, eV": {"r²SCAN": 2.03, "PBEsol": 1.96, "RPBE": 1.67, "optB86b-vdW": 1.78}, "the path's highest hop that moves the guest": {"in which": "the guest moves 2.25 Å", "its top over the lowest pair, eV": {"r²SCAN": 1.17, "PBEsol": 1.22, "RPBE": 0.98, "optB86b-vdW": 1.09}}, "directions": "That barrier is for travel in all three dimensions.", "agreement": "r²SCAN, PBEsol, RPBE and optB86b-vdW put the migration barrier from 2.03 to 2.38 eV, a spread of 15% of r²SCAN's value."}, "rates": {"about": "Each is log₁₀ of a rate in s⁻¹, as ν exp(−E/kT) with that functional's energy. ν is 6 THz, the frequency in a sine-shaped well of the limiting hop's r²SCAN height, length and mass. That leaves out the entropy and the number of equivalent hops, which can add two or more decades, and an error of 0.1 eV is 0.75 decades at 400 °C.", "one pair's passages over the highest saddle": {"100 °C": {"r²SCAN": -19.3, "PBEsol": -18.3, "RPBE": -14.6, "optB86b-vdW": -15.9}, "400 °C": {"r²SCAN": -5.0, "PBEsol": -4.4, "RPBE": -2.4, "optB86b-vdW": -3.1}, "800 °C": {"r²SCAN": 1.6, "PBEsol": 2.0, "RPBE": 3.2, "optB86b-vdW": 2.8}}}, "the lowest form, in r²SCAN": {"form": "The guest is on a site of Al, 0.16 Å from its centre. Empty or shared site: Ni (2.3 Å from the guest). An atom of Ni (3.8 Å from the guest) stands on a site of Al.", "guest's nearest atoms' distances, Å": {"Ni": [2.59, 2.59, 2.59, 2.62, 2.62, 2.62, 2.68], "Al": [2.62, 2.62, 2.63, 2.89, 2.9, 2.9]}, "guest's Bader charge, e": -1.65, "guest's Bader volume, Å³": 21.9, "guest's moment, μB": 0.0, "relaxation volume, Å³": -4.9, "atoms around the guest (x y z from it, Å)": "Ni -1.63 1.43 -1.40; Ni 1.43 -1.64 -1.40; Ni 1.39 1.39 1.69; Ni -1.56 1.40 1.57; Ni 1.40 -1.56 1.57; Al 0.06 2.62 0.03; Al 2.62 0.06 0.03; Ni -1.58 -1.58 -1.38; Al -0.05 -0.05 -2.63; Ni -1.55 -1.55 1.54; Al -2.89 -0.08 0.09; Al -0.08 -2.89 0.09; Al -0.09 -0.09 2.90"}, "the highest saddle, in r²SCAN": {"on a hop in which": "an atom of Al moves 2.83 Å", "that atom's nearest atoms' distances, Å": {"Ni": [2.25, 2.26, 2.31, 2.31], "Al": [2.93]}, "guest's nearest atoms' distances, Å": {"Ni": [2.56, 2.56, 2.58, 2.58, 2.6, 2.6, 2.63, 2.63], "Al": [2.66, 2.79, 2.85, 2.87, 2.87, 3.01]}, "guest's Bader charge, e": -1.3, "guest's Bader volume, Å³": 19.8, "guest's moment, μB": 0.0, "relaxation volume, Å³": 2.2, "atoms around the guest (x y z from it, Å)": "Ni 1.48 -1.46 -1.50; Ni 1.48 1.46 -1.50; Ni 1.26 -1.77 1.39; Ni 1.27 1.77 1.39; Ni -1.50 1.57 1.43; Ni -1.50 -1.57 1.43; Ni -1.52 1.46 -1.57; Ni -1.52 -1.46 -1.57; Al 0.03 0.00 2.66; Al -2.79 0.00 -0.05; Al 0.00 0.00 -2.85; Al -0.08 2.86 -0.14; Al -0.08 -2.87 -0.15; Al 2.67 0.00 1.39"}, "path": {"about": "Energies here are r²SCAN's with the quicker settings, over form A, which is the lowest with the final ones. These hops can be repeated without end, and each round advances the guest by 3.31 Å along [1 1 -1] on average.", "forms": {"A": {"energy, eV": 0.0, "form": "The guest is on a site of Al, 0.16 Å from its centre. Empty or shared site: Ni (2.3 Å from the guest). An atom of Ni (3.8 Å from the guest) stands on a site of Al."}, "B": {"energy, eV": 0.44, "form": "The guest is on a site of Ni, 0.07 Å from its centre. Empty or shared site: Al (2.4 Å from the guest). An atom of Ni (2.6 Å from the guest) stands on a site of Al."}, "C": {"energy, eV": 0.52, "form": "The guest is on a site of Ni, 0.07 Å from its centre. Empty or shared site: Al (2.4 Å from the guest). An atom of Ni (2.6 Å from the guest) stands on a site of Al."}, "D": {"energy, eV": 0.77, "form": "The guest is on a site of Al, 0.01 Å from its centre. Empty site: Al (4.0 Å from the guest)."}, "E": {"energy, eV": 0.88, "form": "The guest is on a site of Al, 0.08 Å from its centre. Empty site: Al (2.9 Å from the guest)."}}, "hops": [{"from": "A", "to": "B", "in which": "the guest moves 2.25 Å", "top, eV": 1.16}, {"from": "B", "to": "C", "in which": "an atom of Al moves 2.88 Å", "top, eV": 2.23}, {"from": "C", "to": "B", "in which": "an atom of Al moves 2.88 Å", "top, eV": 2.23}, {"from": "B", "to": "A", "in which": "the guest moves 2.25 Å", "top, eV": 1.16}, {"from": "A", "to": "D", "in which": "an atom of Ni moves 2.26 Å", "top, eV": 1.02}, {"from": "D", "to": "E", "in which": "an atom of Al moves 2.83 Å", "top, eV": 2.38}, {"from": "E", "to": "D", "in which": "an atom of Al moves 2.83 Å", "top, eV": 2.38}, {"from": "D", "to": "A", "in which": "an atom of Ni moves 2.26 Å", "top, eV": 1.02}]}, "notes_on_the_results": {"doubts": ["A host atom's hop limits the path, and atoms can take wrong sites well under its top. Cycles with two host atoms on wrong sites weren't tried, so the barrier is an upper bound."]}, "run_times": ["r²SCAN relaxation of the perfect supercell, in our DFT code (108 atoms): 32 s on 16 vCPUs (AMD EPYC).", "r²SCAN single points at the full cutoff, on the fine mesh with a search for lower electronic states, and on the coarse mesh, in our DFT code, 5 runs (107 to 108 atoms): 547 to 2,162 s each on 32 vCPUs (AMD EPYC, Intel Xeon).", "single points in PBEsol, RPBE, optB86b-vdW, in our DFT code, 4 runs (107 to 108 atoms): 159 to 1,011 s each on 8 vCPUs (AMD EPYC, Intel Xeon).", "relaxations of a reference crystal or molecule in each functional, in our DFT code, 8 runs (1 to 4 atoms): 8 to 22 s each on 8 vCPUs (AMD EPYC).", "a search for forms and paths with the learned potential PET-OMat-S 1.0, which only proposes structures (107 atoms): 776 s on 8 vCPUs (AMD EPYC).", "a stretch of the search for the lowest path, which is many r²SCAN relaxations and elastic bands, in our DFT code (107 atoms): 1,970 s on 16 vCPUs (AMD EPYC).", "r²SCAN single points at the full cutoff, on the fine mesh with a search for lower electronic states, and on the coarse mesh, in our DFT code, 4 runs (107 atoms): 1,632 to 2,346 s each on 16 vCPUs (AMD EPYC, Intel Xeon).", "a search for single sites' forms with the learned potential PET-OMat-S 1.0, which only proposes structures, 2 runs (107 to 108 atoms): 89 to 195 s each on 4 vCPUs (AMD EPYC).", "r²SCAN relaxations of one site, in our DFT code, 2 runs (107 to 108 atoms): 54 to 76 s each on 8 vCPUs (AMD EPYC, Intel Xeon)."]}